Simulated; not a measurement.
{"formula": "Ga2Te2Se", "space_group": "Cc", "property": "phonon spectrum", "method": {"name": "harmonic phonons by finite displacements in r²SCAN+rVV10", "program": "The DFT code for the forces and phonopy 4.13 for the dynamical matrices, with our own scripts for the force constants, their interpolation and the sums", "known_error": "In our tests of r²SCAN on insulators without moments, the highest optical frequency at Γ, without any longitudinal shift, was typically 1.3% from the measured one (91 crystals) and the entropy at 298 K 1.2% (62), with nine in ten within about 6 and 4%, but one soft polar mode was 30% too low. Those tests had phonopy's usual interpolation, and not this one, which hasn't been tested against measurement. It's least sure for the softest sound waves, which it can make too stiff or too soft, and so for the displacements, above all in layers, chains or molecules."}, "notes": ["The force constants are from frozen waves at 6 distinct wavevectors, on a superlattice that is at least 14 Å across.", "The LO–TO splitting is from Born charges and ε∞ found by perturbation theory with r²SCAN.", "The optical frequencies at Γ are without the shift of the longitudinal modes.", "The sums over the modes are given whether or not the crystal survives to each temperature, and leave out anharmonicity and thermal expansion.", "An instability between the calculated wavevectors could be missed, as could a weak one to a uniform strain.", "The Debye temperature is that of a Debye spectrum with the same mean frequency, and can lie far from the usual one, which rests on the sound waves.", "Wavevectors q are in the reciprocal axes of the conventional cell.", "The values leave out spin–orbit coupling.", "The remaining notes are on the crystal's structure and ground state.", "Without spin–orbit coupling, a narrow gap in r²SCAN+rVV10 of a compound of Sb, Te, Hg or Tl can be too wide as well as too narrow."], "structure": {"cell": {"a": 12.217, "b": 7.265, "c": 7.649, "beta": 120.12}, "sites": [["Ga", "4a", 0, 0.0576, 0], ["Ga", "4a", 0.1741, 0.4068, 0.5036], ["Te", "4a", 0.0266, 0.4117, 0.1082], ["Te", "4a", 0.2167, 0.0955, 0.6778], ["Se", "4a", 0.3695, 0.4128, 0.1265]], "relaxed_in": "r²SCAN+rVV10", "starting_structure": "a calculated one from the Open Quantum Materials Database"}, "values": {"has_imaginary_modes": false, "highest_frequency_cm-1": 259, "optical_frequencies_at_gamma_cm-1": [42, 47, 50, 58, 66, 72, 80, 82, 90, 91, 107, 123, 154, 161, 164, 177, 186, 186, 192, 206, 208, 219, 221, 234, 235, 244, 248], "highest_longitudinal_frequency_at_gamma_cm-1": 258, "frequencies_at_zone_boundary_cm-1": {"q = (1, 0, 0)": [32, 39, 46, 54, 55, 57, 70, 73, 75, 78, 80, 85, 91, 99, 134, 140, 146, 154, 175, 180, 188, 202, 208, 210, 222, 230, 233, 238, 244, 259], "q = (1/2, 1/2, 1/2)": [33, 42, 49, 53, 55, 56, 60, 70, 74, 79, 84, 87, 93, 96, 132, 138, 147, 155, 179, 180, 191, 196, 214, 218, 218, 225, 234, 237, 249, 251], "q = (1/2, 1/2, 0)": [35, 39, 44, 49, 52, 58, 64, 66, 68, 72, 80, 86, 89, 100, 126, 147, 156, 161, 177, 186, 189, 198, 208, 208, 219, 229, 235, 238, 245, 258], "q = (0, 0, 1/2)": [36, 36, 40, 40, 53, 53, 77, 77, 82, 82, 88, 88, 101, 101, 127, 127, 154, 154, 180, 180, 191, 191, 212, 212, 225, 225, 233, 233, 248, 248], "q = (1, 0, 1/2)": [37, 37, 45, 45, 54, 54, 65, 65, 72, 72, 80, 80, 95, 95, 139, 139, 155, 155, 179, 179, 192, 192, 216, 216, 220, 220, 241, 241, 250, 250]}, "dispersion_cm-1": {"(ζ, 0, 0)": {"ζ = 0": [0, 0, 0, 42, 47, 50, 58, 66, 72, 80, 82, 91, 91, 107, 123, 154, 161, 164, 177, 186, 186, 192, 206, 208, 219, 227, 234, 240, 244, 258], "ζ = 1/2*": [28, 30, 39, 48, 53, 54, 59, 71, 72, 75, 82, 88, 89, 104, 126, 150, 153, 159, 176, 182, 188, 197, 208, 208, 221, 230, 232, 240, 244, 258], "ζ = 1": [32, 39, 46, 54, 55, 57, 70, 73, 75, 78, 80, 85, 91, 99, 134, 140, 146, 154, 175, 180, 188, 202, 208, 210, 222, 230, 233, 238, 244, 259]}, "(0, ζ, 0)": {"ζ = 0": [0, 0, 0, 42, 47, 50, 60, 66, 72, 80, 81, 90, 91, 109, 123, 154, 161, 165, 177, 186, 190, 198, 206, 208, 219, 221, 235, 241, 248, 250], "ζ = 1/2*": [34, 41, 43, 49, 54, 55, 59, 64, 70, 76, 80, 82, 92, 102, 129, 149, 153, 160, 177, 185, 190, 200, 208, 208, 219, 228, 234, 240, 244, 256], "ζ = 1": [32, 39, 46, 54, 55, 57, 70, 73, 75, 78, 80, 85, 91, 99, 134, 140, 146, 154, 175, 180, 188, 202, 208, 210, 222, 230, 233, 238, 244, 259]}, "(0, 0, ζ)": {"ζ = 0": [0, 0, 0, 43, 47, 50, 58, 66, 72, 80, 82, 90, 91, 107, 123, 154, 162, 164, 178, 186, 192, 192, 208, 210, 219, 227, 234, 235, 244, 255], "ζ = 1/4*": [22, 23, 41, 44, 48, 57, 57, 70, 76, 83, 85, 91, 95, 104, 120, 147, 157, 158, 179, 183, 191, 192, 210, 211, 221, 227, 233, 234, 244, 253], "ζ = 1/2": [36, 36, 40, 40, 53, 53, 77, 77, 82, 82, 88, 88, 101, 101, 127, 127, 154, 154, 180, 180, 191, 191, 212, 212, 225, 225, 233, 233, 248, 248]}}, "density_of_states": {"bin_width_cm-1": 20, "percent_of_modes": [0, 5, 15, 13, 11, 2, 4, 9, 4, 10, 9, 11, 7]}, "mean_frequency_cm-1": 136, "mean_frequency_by_element_cm-1": {"Ga": 164, "Te": 104, "Se": 145}, "debye_temperature_of_the_mean_frequency_K": 261, "widest_gap_cm-1": 11, "branch_groups": [{"branches": 14, "range_cm-1": [0, 109], "kinetic_energy_percent": {"Te": 55, "Ga": 29, "Se": 16}}, {"branches": 4, "range_cm-1": [120, 165], "kinetic_energy_percent": {"Te": 53, "Se": 35, "Ga": 12}}, {"branches": 12, "range_cm-1": [175, 259], "kinetic_energy_percent": {"Ga": 62, "Se": 19, "Te": 19}}], "zero_point_energy_meV_per_atom": 25.3, "vibrational_free_energy_meV_per_atom": {"50 K": 24, "100 K": 18, "200 K": -8, "298 K": -45, "600 K": -201, "1000 K": -468}, "vibrational_entropy_J_per_K_mol_atoms": {"50 K": 7.1, "100 K": 16.9, "200 K": 31.2, "298 K": 40.5, "600 K": 57.5, "1000 K": 70.2}, "isochoric_heat_capacity_J_per_K_mol_atoms": {"50 K": 10.5, "100 K": 17.9, "200 K": 22.6, "298 K": 23.8, "600 K": 24.7, "1000 K": 24.8}, "isochoric_specific_heat_at_298_K_J_per_g_K": 0.252, "mean_on_site_force_constant_N_per_m": {"Ga": 133, "Te": 111, "Se": 118}, "rms_displacement_along_one_axis_at_298_K_Å": {"Ga": 0.115, "Te": 0.123, "Se": 0.11}, "rms_displacement_along_one_axis_at_0_K_Å": {"Ga": 0.046, "Te": 0.043, "Se": 0.044}, "rms_displacement_by_axis_at_298_K_Å": {"Ga": {"a": 0.117, "b": 0.12, "c": 0.111}, "Te": {"a": 0.128, "b": 0.12, "c": 0.136}, "Se": {"a": 0.108, "b": 0.12, "c": 0.102}}}, "ground_state": {"method": "r²SCAN+rVV10", "program": "dft", "energy_above_hull_meV_per_atom": 30, "magnetic_order": "none"}, "notes_on_the_results": {"notes": ["For the interpolation, each force constant, apart from the dipoles' part, which is summed by Ewald's method, is shared among its pair's periodic images, with weights that fall as the seventh power of their distance, and the shares are then adjusted to meet Born and Huang's conditions of rotational invariance and zero stress. That leaves the modes at the superlattice's own wavevectors as they were calculated.", "The zone's boundary is listed only where a wave doubles the cell. The softest mode there has 82% of its kinetic energy on Te and 10% on Ga. Te moves furthest.", "The dispersion's lines are in the reciprocal axes of the conventional cell, and run from Γ up to the wave that doubles the primitive cell. A point with * is interpolated, which is least sure for the lowest branches, and can make a real mode imaginary, or an imaginary one real. At ζ = 0 the longitudinal modes have their shift for that direction.", "The remaining notes are on the crystal's structure and ground state.", "Another structure of this formula, one from OQMD in space group Cc too but with its atoms arranged differently, lies 15 meV per atom below the crystal."]}, "run_times": {"this_property": ["r²SCAN+rVV10 single point (10 atoms, 128 k-points): 76 s on 4 vCPUs (Intel Xeon).", "r²SCAN+rVV10 single point, 137 runs: from 9 s (10 atoms, 128 k-points) to 91 s (20 atoms, 64 k-points) on 16 vCPUs, summing to 69 min.", "r²SCAN DFPT permittivity and Born charges with their ground state (10 atoms, 84 k-points, 288-point k-mesh for the density and further k-points of its own for the field's response): 3.4 min on 16 vCPUs (AMD EPYC).", "phonopy, phonon spectrum and thermal properties from given force constants (10 atoms): 4 s on 4 vCPUs (AMD EPYC).", "phonopy, phonon spectrum and thermal properties from given force constants (10 atoms): 13 s on 1 vCPU (Intel Xeon).", "phonopy, phonon density of states from given force constants (10 atoms): 4 s on 1 vCPU (Intel Xeon).", "phonopy, phonon dispersion from given force constants (10 atoms): 1 s on 1 vCPU (Intel Xeon).", "Together these used 19 vCPU-hours."]}}